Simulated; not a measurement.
{"formula": "Ag3AsS3", "space_group": "R3c", "property": "band gap", "method": {"name": "HSE06, without phonons or spin–orbit coupling, but for the values that name the coupling", "program": "dft", "known_error": "In our tests on 80 compounds of Cu or Ag, HSE06 missed the measured gap by 0.35 eV on average, and was usually too narrow."}, "notes": ["HSE06's band edges were sought on its k-mesh, at points where the ground state's bands lie at or near their edges, and where its own levels pointed to a narrower gap. So a place that symmetry doesn't fix is usually taken from those bands, and is only rough.", "Coordinates of k are in the reciprocal axes of the conventional cell."], "values": {"band_gap_eV": 1.9, "gap_type": "indirect", "valence_top_at": "Γ", "conduction_bottom_at": "zone-boundary point k = (0.5, 0.5, 0)", "least_direct_gap_eV": 2.47, "least_direct_gap_at": "near k = (0, 0, 0.55)", "band_gap_with_spin_orbit_eV": 1.89}, "measured": ["The measured optical gap is 2.01 eV, with the transitions taken as indirect, at an unstated temperature, from a Tauc plot, taken here to be of the form with space group R3c (Rudysh et al., Physics and Chemistry of Solid State, 2023).", "A measured optical gap includes the effect of vibrations, which usually narrow it, by as much as 1 eV in the widest gaps. The exciton's binding lowers it too, and only some calculations include that. It can lie above a calculated one where the gap is indirect or forbidden, or where it is read from a Tauc plot, which depends on the kind of transition that is assumed.", "Measured: band gap 2.0 eV (approximate).", "Measured: smallest direct gap 2.17 eV (optical absorption)."], "structure": {"cell": {"a": 10.733, "c": 9.14}, "sites": [["Ag", "18b", 0.0373, 0.4128, 0], ["As", "6a", 0, 0, 0.1171], ["S", "18b", 0.2155, 0.0997, 0.9974]], "relaxed_in": "r²SCAN", "starting_structure": "a measured one from the Crystallography Open Database"}, "ground_state": {"method": "r²SCAN", "program": "dft", "energy_above_hull_meV_per_atom": 0, "band_gap_eV": 1.34, "magnetic_order": "none"}, "notes_on_the_results": {"notes": ["The gap with spin–orbit coupling is HSE06's, less the 0.01 eV that the coupling takes from the gap in r²SCAN on this structure."]}, "run_times": {"this_property": ["HSE06 single point with band energies (14 atoms, 54 k-points, bands at 4 k-points): 1.8 min on 16 vCPUs (AMD EPYC).", "r²SCAN+SOC single point with band energies (14 atoms, 54 k-points, with a search for the band edges): 4.7 min on 16 vCPUs (Intel Xeon).", "Together these used 1.8 vCPU-hours.", "Of these, the runs added for a study of the band edges with spin–orbit coupling used 76 vCPU-minutes."]}}